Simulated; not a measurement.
{"formula": "ZnCr5S8", "space_group": "I-4m2", "property": "electric field gradients and quadrupole couplings", "method": {"name": "r²SCAN", "program": "dft", "known_error": "In our tests on 74 crystals, none a known magnet or with a U, 83 quadrupole couplings lay typically 10% from the measured ones, but small ones can be far off, and in four salts with nearly degenerate d orbitals Fe's Mössbauer splittings were mostly 1.6 to 3 times too large."}, "notes": ["The gradients are for atoms at rest. Vzz is the tensor's principal value of largest size. A coupling is the size of eQVzz/h, for the isotope's tabulated quadrupole moment Q (Stone, IAEA, INDC(NDS)-0833, 2021). A site's number counts its element's sites in the structure's order.", "The gradients are those of the magnetic state, whose order, uneven filling of the orbitals or slight distortion can give a site a gradient or an asymmetry that the structure's symmetry forbids. Where it makes a site's atoms differ, the largest is given. An NQR line leaves out the hyperfine field of that order, which would split it.", "The remaining notes are on the crystal's structure and ground state.", "r²SCAN can choose the wrong magnetic order, or give one to a crystal that really has none."], "caution": "The crystal's structure or ground state is in some doubt; see the notes after the results.", "structure": {"cell": {"a": 7.228, "c": 9.652}, "sites": [["Zn", "2a", 0, 0, 0], ["Cr", "2c", 0, 0.5, 0.25], ["Cr", "8i", 0.2506, 0, 0.3755], ["S", "8i", 0.2195, 0, 0.6263], ["S", "8i", 0.2746, 0, 0.1282]], "relaxed_in": "r²SCAN", "starting_structure": "a calculated one from the Alexandria database"}, "values": {"sites": {"Zn": {"Vzz_1e21_V_per_m2": 1.75, "asymmetry": 0.0, "Vzz_axis": "along c", "isotope": "67Zn", "quadrupole_coupling_size_MHz": 5.16, "highest_NQR_line_MHz": 1.55}, "Cr1": {"Vzz_1e21_V_per_m2": -3.19, "asymmetry": 0.0, "isotope": "53Cr", "quadrupole_coupling_size_MHz": 11.6, "highest_NQR_line_MHz": 5.78}, "Cr2": {"Vzz_1e21_V_per_m2": -0.93, "asymmetry": 0.04, "isotope": "53Cr", "quadrupole_coupling_size_MHz": 3.39, "highest_NQR_line_MHz": 1.7}, "S1": {"Vzz_1e21_V_per_m2": 1.24, "asymmetry": 0.61, "isotope": "33S", "quadrupole_coupling_size_MHz": 2.08, "highest_NQR_line_MHz": 1.1}, "S2": {"Vzz_1e21_V_per_m2": 3.02, "asymmetry": 0.15, "isotope": "33S", "quadrupole_coupling_size_MHz": 5.07, "highest_NQR_line_MHz": 2.55}}}, "ground_state": {"method": "r²SCAN", "program": "dft", "energy_above_hull_meV_per_atom": 19, "magnetic_order": "ferromagnetic"}, "notes_on_the_results": {"notes": ["The remaining notes are on the crystal's structure and ground state.", "The crystal's relaxation began in space group F-43m with 14 atoms in the primitive cell, and didn't keep that symmetry.", "The gap depends on the magnetic order: on the k-points of the final runs in r²SCAN, an order with opposed spins at +6.9 meV per Cr has a gap about 0.5 eV wider than the given order's.", "Calculated moments can open a gap as narrow as this crystal's in one that is really a metal, as r²SCAN's do in TaSe₂, though a real gap may also be wider."]}, "run_times": {"this_property": ["r²SCAN single point with electric field gradients (28 atoms, 216 k-points, spin-polarised): 1.8 min on 16 vCPUs (AMD EPYC)."]}}